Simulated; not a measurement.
{"property": "XPS core-level shifts at a defect", "host": "bixbyite In₂O₃", "formula": "In2O3", "space_group": "Ia-3", "defect": "Cl on a site of O", "symbol": "Cl_O(+1)", "charge": 1, "series": ["Core-level shifts of the host's atoms around a guest on a site of O in bixbyite In₂O₃"], "method": "Every value is calculated by DFT, and not measured, in the plane-wave PAW program VASP 6.6.1. The cell has 160 sites, on a lattice from r²SCAN in our DFT code, with one mean-value k-point, a cutoff of 410 eV and the PAW files Cl_GW, In_d and O. The start is the lowest state of this charge in an earlier search of many sites, shapes and spins, in r²SCAN and HSE06. Its relaxation is in the meta-GGA r²SCAN, as a closed shell. That state's bonds, charges and core levels are used to choose at most three atoms, within 5.5 Å of the defect. On that structure, r²SCAN, the screened hybrid HSE06 and the GGA PBEsol give each one's binding energy as the difference of two total energies (ΔSCF), without and with a whole core hole. Its electron leaves the cell, the valence electrons relax, and the atoms and the other core electrons are held. The hole has no spin, and there is no spin–orbit coupling. Such an energy holds a constant of the PAW file, so only its shift is given, from a reference in the same supercell. Our own code aligns each cell with the perfect one by its far atoms' core levels, and takes out the potential of a charged defect's images, as Kumagai and Oba's point charges (Phys. Rev. B 89, 195205) in the crystal's calculated static permittivity. Bader charges are from critic2, with the smooth valence density summed in the whole density's basins, so they can differ from all-electron ones. The warm-ups start from neutral atoms' density, which in a charged cell draws a harmless warning from VASP's mixer (BRMIX).", "definitions": "A positive shift is to a higher binding energy. It's that between two peaks of one sample, with one Fermi level, in the limit of few defects. A defect that moves the Fermi level also moves all the peaks together, which isn't counted. A charged defect's own potential is counted, with no screening by free carriers or by a nearby defect of the other sign. The initial-state part is from the Kohn–Sham core level in the ground state, and the screening part is the rest, which is negative where the electrons screen the hole better than at the reference. The final state is the one that an SCF with a closed shell reached, and there are no satellites, widths or intensities. Few atoms lie beside a dilute defect, so a shift doesn't show that its peak could be seen. A small v is a vacancy.", "lab_check": "This method missed its lab check, whose mark was a mean miss of 25%. On 36 shifts of a host's atom with one or two known bonds changed, r²SCAN's mean miss was 0.63 eV, or 56% of the measured shifts' mean size (59% in HSE06 and 52% in PBEsol). Of the 34 that were measured at 0.3 eV or more, it gave 33 the right sign and 1 almost no shift, but it gave the smaller shift of Si–H in silicon the wrong sign. All are lines of O, C, Si, Ge or As, so no metal's line was checked, and none was measured at a lone defect in a bulk crystal. They are of the same bond at a surface, at an interface or in a film, where its strain, screening and charge differ. Our shift was too large in 13 of the 14 where our defect was charged (mostly O–H), and too small in 15 of the 22 where it was neutral. On 6 shifts between two forms of a guest, mostly in heavily doped or implanted samples, r²SCAN's mean miss was 2.55 eV (89%), with every sign right. Most of that miss is from two shifts in SiO₂ between forms of opposite charge, which it made about 2.5 times too large.", "known_error": "In our tests in r²SCAN, a cell about twice as large moved 35 shifts at 16 charged defects by a mean 0.02 eV (1.5% of their mean size) and at most 0.08, and 12 shifts at 6 neutral ones by a mean 0.04 eV (6%) and at most 0.15, at a deep defect in silicon. A cutoff of 600 eV with harder PAW files for the light elements moved 20 shifts by a mean 0.01 eV (0.7%). Like atoms' core levels in the perfect cells differ by up to 0.04 eV, and mostly by under 0.01, so a shift of under 0.1 eV means little. Searching 47 defects again, with three times the random moves, found a state that was over 0.1 eV lower at 5 of their 154 stable charges (3%), all in oxides.", "notes": ["Cl's own line isn't given, as this defect is the reference for Cl's other forms in this crystal."], "lines": [{"line": "In 3d", "atom": "In3", "which": "the In whose bonds the defect changes most, or one of several such, which is on or near a site of its own, 2.5 Å from the nearest part of the defect", "neighbours_in_r²SCAN": "5 O at 2.07 to 2.20 Å and 1 Cl at 2.49 Å", "Bader_charge_in_r²SCAN_e": 1.9, "against": "the line of In on the same kind of site in the perfect crystal", "shift_eV": {"r²SCAN": 0.71, "HSE06": 0.72, "PBEsol": 0.67}, "shift_from_the_mean_line_of_all_its_sites_eV": {"r²SCAN": 0.67, "HSE06": 0.68, "PBEsol": 0.64}, "agreement_between_methods": "The three methods agree on the sign. They span 0.05 eV, or 7% of their mean size.", "parts_in_r²SCAN_eV": {"initial_state": 0.78, "screening": -0.07}, "alignment_and_images_included_in_r²SCAN_eV": 0.35, "reference_sites_in_r²SCAN": [{"is_this_atom's": true, "share": 0.25, "neighbours": "6 O at 2.18 Å", "Bader_charge_e": 1.94, "shift_from_the_mean_eV": -0.04}, {"share": 0.75, "neighbours": "6 O at 2.13 to 2.23 Å", "Bader_charge_e": 1.93, "shift_from_the_mean_eV": 0.01}]}, {"line": "O 1s", "atom": "O17", "which": "of the O at and around the defect, the one with the largest initial-state shift, which is on or near a site of its own, 4.3 Å from the nearest part of the defect", "neighbours_in_r²SCAN": "4 In at 2.08 to 2.24 Å", "Bader_charge_in_r²SCAN_e": -1.27, "against": "the line of O in the perfect crystal", "shift_eV": {"r²SCAN": 0.63, "HSE06": 0.65, "PBEsol": 0.61}, "agreement_between_methods": "The three methods agree on the sign. They span 0.04 eV, or 6% of their mean size.", "parts_in_r²SCAN_eV": {"initial_state": 0.57, "screening": 0.06}, "alignment_and_images_included_in_r²SCAN_eV": 0.34, "reference_sites_in_r²SCAN": [{"neighbours": "4 In at 2.13 to 2.23 Å", "Bader_charge_e": -1.29}]}], "structure_in_r²SCAN": {"shape": "One Cl lies 0.32 Å from a 4-fold site of O, with 4 In at 2.40 to 2.64 Å and 5 O at 2.74 to 3.04 Å.", "largest_force_eV_per_Å": 0.03, "triplet_above_the_closed_shell_at_this_structure_and_k_point_eV": 2.33, "nearest_and_most_shifted_atoms": {"columns": "atom, x, y and z (Å from the defect's middle), Bader charge (e), and initial-state shift (eV; In 3d and O 1s) from its own site in the perfect crystal, or for one of the defect's own atoms from its reference", "rows": ["Cl1 0.000 0.000 0.000 -0.63 –", "In2 -1.030 -1.955 -0.935 +1.89 +0.71", "In3 1.874 1.435 -0.807 +1.90 +0.78", "In4 -0.618 1.449 1.971 +1.89 +0.74", "In5 1.726 -1.359 1.468 +1.90 +0.77", "O6 -2.040 -0.224 -1.813 -1.28 +0.24", "O7 0.721 2.670 0.598 -1.28 +0.47", "O8 0.311 -2.852 0.615 -1.28 +0.49", "O9 0.686 -0.145 2.882 -1.28 +0.50", "O10 2.966 0.265 0.633 -1.28 +0.55", "O11 -2.067 2.225 0.651 -1.28 +0.40", "O12 0.380 2.217 -2.203 -1.28 +0.31", "O13 0.676 -2.466 -2.160 -1.28 +0.46", "O14 2.631 -0.157 -2.126 -1.29 +0.34", "O15 -2.085 0.268 2.887 -1.28 +0.41", "O16 -2.498 -2.497 0.527 -1.28 +0.42", "O17 0.306 2.635 3.414 -1.27 +0.57", "O18 3.197 2.635 -1.852 -1.28 +0.52"]}, "primitive_cell_Å": ["5.0785 5.0785 5.0785", "5.0785 -5.0785 -5.0785", "-5.0785 5.0785 -5.0785"], "supercell_matrix": [[-1, 1, 0], [-1, -1, -2], [-1, -2, -1]], "nearest_image_Å": 14.4}, "run_times": ["r²SCAN relaxation in VASP, with core levels and a triplet's single point (160 atoms): 2,298 s on 16 vCPUs (AMD EPYC).", "r²SCAN relaxation of the perfect cell in VASP, with core levels and Bader charges (160 atoms): 545 s on 16 vCPUs (AMD EPYC).", "r²SCAN single point in VASP, and its Bader charges in critic2, 2 runs (160 atoms): 607 to 965 s each on 16 vCPUs (AMD EPYC).", "r²SCAN single points without a core hole and with each, in VASP, from a semilocal warm-up, 3 runs (160 atoms): 1,473 to 3,528 s each on 16 vCPUs (AMD EPYC, Intel Xeon).", "HSE06 single point without a core hole, in VASP, from a semilocal warm-up, 2 runs (160 atoms): 1,614 to 2,180 s each on 16 vCPUs (AMD EPYC, Intel Xeon).", "HSE06 single point with a core hole, in VASP, from a semilocal warm-up, 5 runs (160 atoms): 1,408 to 2,764 s each on 16 vCPUs (AMD EPYC, Intel Xeon).", "PBEsol single points without a core hole and with each, in VASP, from a semilocal warm-up, 3 runs (160 atoms): 446 to 1,300 s each on 16 vCPUs (AMD EPYC).", "PBEsol single point without a core hole, in VASP, from a semilocal warm-up (160 atoms): 215 s on 16 vCPUs (AMD EPYC)."]}